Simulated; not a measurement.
{"series": "Ions by the loss of NH2 from Rh(NH2)ₙ, in the gas", "what_changes": "the number of NH2 ligands, n", "about": "These values are gathered from the members' own records, and the series may have further members that aren't given here. A pair of members is compared in the methods that have both. The methods disagree on it if two put it in opposite orders, each by more than any stated margin, and it's otherwise too close to tell if one is within that margin. Signs are counted likewise. A percentage is null where the mean size is within the margin. Agreement between methods doesn't show that they're right.", "quantities": [{"quantity": "the threshold at 0 K of dissociative attachment, with the electron on what is lost, in eV", "methods_and_checks": ["A threshold is the least energy that an electron has to bring for the parts at rest, with no barrier or resonance calculated, and a negative one means that the step gives out energy. Single points in PySCF, in a triple-zeta basis with diffuse functions (quadruple zeta for CCSD(T)), on ωB97X-D3(BJ) structures, with a shared spin–orbit shift and, unless the value is vertical, zero-point energy. A member may never have been made. Each ion has the lowest form that any start reached. Other isomers weren't searched for, and may lie lower. Thresholds of attachment aren't checked against measurements."], "members": [{"member": "e⁻ + Rh(NH2) → Rh + NH2⁻", "note": "The doublet of Rh lies too close to its quartet to be sure of its spin. One determinant may give only part of the spin–orbit lowering of the free Rh, so thresholds that produce it may be too high.", "ωB97M-V": 2.07, "PBE0-D3(BJ)": 1.96, "r²SCAN-D4": 2.04, "B2GP-PLYP-D3(BJ)": 1.84, "CCSD(T)": 1.82}, {"member": "e⁻ + Rh(NH2)2 → Rh(NH2) + NH2⁻", "ωB97M-V": 2.09, "PBE0-D3(BJ)": 2.29, "r²SCAN-D4": 2.37, "B2GP-PLYP-D3(BJ)": 2.29, "CCSD(T)": 2.28}, {"member": "e⁻ + Rh(NH2)3 → Rh(NH2)2 + NH2⁻", "ωB97M-V": 2.03, "PBE0-D3(BJ)": 2.32, "r²SCAN-D4": 2.52, "B2GP-PLYP-D3(BJ)": 2.4, "CCSD(T)": 2.26}], "agreement": {"margin": 0.05, "all methods": {"on_each_member's_sign": {"agree": 3, "disagree": 0}, "on_each_pair's_order": {"agree": 0, "disagree": 1, "too_close_to_tell": 2}}, "PBE0-D3(BJ) against ωB97M-V": {"on_each_member's_sign": {"agree": 3, "disagree": 0}, "on_each_pair's_order": {"agree": 0, "disagree": 0, "too_close_to_tell": 3}, "mean_difference": 0.127, "mean_absolute_difference_as_percent_of_the_mean_size": 9.7, "mean_absolute_difference_in_changes_between_members_as_percent_of_their_mean_size": null}, "r²SCAN-D4 against ωB97M-V": {"on_each_member's_sign": {"agree": 3, "disagree": 0}, "on_each_pair's_order": {"agree": 0, "disagree": 1, "too_close_to_tell": 2}, "mean_difference": 0.247, "mean_absolute_difference_as_percent_of_the_mean_size": 12.9, "mean_absolute_difference_in_changes_between_members_as_percent_of_their_mean_size": null}, "B2GP-PLYP-D3(BJ) against ωB97M-V": {"on_each_member's_sign": {"agree": 3, "disagree": 0}, "on_each_pair's_order": {"agree": 0, "disagree": 1, "too_close_to_tell": 2}, "mean_difference": 0.113, "mean_absolute_difference_as_percent_of_the_mean_size": 12.9, "mean_absolute_difference_in_changes_between_members_as_percent_of_their_mean_size": null}, "CCSD(T) against ωB97M-V": {"on_each_member's_sign": {"agree": 3, "disagree": 0}, "on_each_pair's_order": {"agree": 0, "disagree": 0, "too_close_to_tell": 3}, "mean_difference": 0.0567, "mean_absolute_difference_as_percent_of_the_mean_size": 10.8, "mean_absolute_difference_in_changes_between_members_as_percent_of_their_mean_size": null}}}, {"quantity": "the threshold at 0 K of dissociative ionisation, in eV", "methods_and_checks": ["A threshold is the least energy that an electron has to bring for the parts at rest, with no barrier or resonance calculated, and a negative one means that the step gives out energy. Single points in PySCF, in a triple-zeta basis with diffuse functions (quadruple zeta for CCSD(T)), on ωB97X-D3(BJ) structures, with a shared spin–orbit shift and, unless the value is vertical, zero-point energy. A member may never have been made. Each ion has the lowest form that any start reached. Other isomers weren't searched for, and may lie lower. The check that follows covers only the members that are marked as within it. On 16 measured thresholds of dissociative ionisation (of halomethanes, three hydrides and three carbonyls), ωB97M-V is off by a mean of 0.25 eV (2.1%), which passes the limit of 3% that was set beforehand, as do its trends."], "members": [{"member": "e⁻ + Rh(NH2) → Rh⁺ + NH2 + 2 e⁻", "note": "One determinant may give only part of the spin–orbit lowering of the free Rh⁺, so thresholds that produce it may be too high.", "ωB97M-V": 9.84, "PBE0-D3(BJ)": 10.03, "r²SCAN-D4": 10.28, "B2GP-PLYP-D3(BJ)": 9.89, "CCSD(T)": 9.98}, {"member": "e⁻ + Rh(NH2)2 → Rh(NH2)⁺ + NH2 + 2 e⁻", "ωB97M-V": 10.28, "PBE0-D3(BJ)": 10.24, "r²SCAN-D4": 10.33, "B2GP-PLYP-D3(BJ)": 10.43, "CCSD(T)": 10.52}, {"member": "e⁻ + Rh(NH2)3 → Rh(NH2)2⁺ + NH2 + 2 e⁻", "note": "The methods disagree on the spin of Rh(NH2)2⁺: the triplet is lower in r²SCAN-D4 and B2GP-PLYP-D3(BJ), by up to 0.15 eV. The relaxed Rh(NH2)2⁺ is taken as the singlet in every method. In ωB97M-V, Rh(NH2)2⁺ is a mixture of spins (⟨S²⟩ is 0.66, against 0.00 for a pure singlet), and no energy is corrected for that.", "ωB97M-V": 10.48, "PBE0-D3(BJ)": 10.48, "r²SCAN-D4": 10.56, "B2GP-PLYP-D3(BJ)": 10.99, "CCSD(T)": 10.76}], "agreement": {"margin": 0.05, "all methods": {"on_each_member's_sign": {"agree": 3, "disagree": 0}, "on_each_pair's_order": {"agree": 2, "disagree": 0, "too_close_to_tell": 1}}, "PBE0-D3(BJ) against ωB97M-V": {"on_each_member's_sign": {"agree": 3, "disagree": 0}, "on_each_pair's_order": {"agree": 3, "disagree": 0}, "mean_difference": 0.05, "mean_absolute_difference_as_percent_of_the_mean_size": 0.8, "mean_absolute_difference_in_changes_between_members_as_percent_of_their_mean_size": 35.9}, "r²SCAN-D4 against ωB97M-V": {"on_each_member's_sign": {"agree": 3, "disagree": 0}, "on_each_pair's_order": {"agree": 2, "disagree": 0, "too_close_to_tell": 1}, "mean_difference": 0.19, "mean_absolute_difference_as_percent_of_the_mean_size": 1.9, "mean_absolute_difference_in_changes_between_members_as_percent_of_their_mean_size": 60.9}, "B2GP-PLYP-D3(BJ) against ωB97M-V": {"on_each_member's_sign": {"agree": 3, "disagree": 0}, "on_each_pair's_order": {"agree": 3, "disagree": 0}, "mean_difference": 0.237, "mean_absolute_difference_as_percent_of_the_mean_size": 2.3, "mean_absolute_difference_in_changes_between_members_as_percent_of_their_mean_size": 71.9}, "CCSD(T) against ωB97M-V": {"on_each_member's_sign": {"agree": 3, "disagree": 0}, "on_each_pair's_order": {"agree": 3, "disagree": 0}, "mean_difference": 0.22, "mean_absolute_difference_as_percent_of_the_mean_size": 2.2, "mean_absolute_difference_in_changes_between_members_as_percent_of_their_mean_size": 21.9}}}, {"quantity": "the threshold at 0 K of dissociative attachment, with the electron on what remains, in eV", "methods_and_checks": ["A threshold is the least energy that an electron has to bring for the parts at rest, with no barrier or resonance calculated, and a negative one means that the step gives out energy. Single points in PySCF, in a triple-zeta basis with diffuse functions (quadruple zeta for CCSD(T)), on ωB97X-D3(BJ) structures, with a shared spin–orbit shift and, unless the value is vertical, zero-point energy. A member may never have been made. Each ion has the lowest form that any start reached. Other isomers weren't searched for, and may lie lower. Thresholds of attachment aren't checked against measurements."], "members": [{"member": "e⁻ + Rh(NH2) → Rh⁻ + NH2", "note": "One determinant may give only part of the spin–orbit lowering of the free Rh⁻, so thresholds that produce it may be too high.", "ωB97M-V": 1.73, "PBE0-D3(BJ)": 1.59, "r²SCAN-D4": 1.56, "B2GP-PLYP-D3(BJ)": 1.52, "CCSD(T)": 1.41}, {"member": "e⁻ + Rh(NH2)2 → Rh(NH2)⁻ + NH2", "note": "In ωB97M-V, Rh(NH2)⁻ is a mixture of spins (⟨S²⟩ is 0.96, against 0.75 for a pure doublet), and no energy is corrected for that.", "ωB97M-V": 2.08, "PBE0-D3(BJ)": 2.09, "r²SCAN-D4": 2.04, "B2GP-PLYP-D3(BJ)": 2.25, "CCSD(T)": 2.08}, {"member": "e⁻ + Rh(NH2)3 → Rh(NH2)2⁻ + NH2", "note": "The methods disagree on the spin of Rh(NH2)2⁻: in CCSD(T) the singlet, at the neutral's structure, is 0.18 eV below the relaxed triplet that is given, in electronic energy. The methods disagree on the spin of Rh(NH2)2⁻: the singlet is lower in r²SCAN-D4, by up to 0.02 eV. The relaxed Rh(NH2)2⁻ is taken as the triplet in every method.", "ωB97M-V": 1.44, "PBE0-D3(BJ)": 1.71, "r²SCAN-D4": 1.88, "B2GP-PLYP-D3(BJ)": 1.81}]}]}